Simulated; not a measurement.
{"formula": "Nb2CrFe", "space_group": "Fm-3m", "property": "altermagnetism and spin splitting", "method": {"name": "r²SCAN", "program": "dft", "known_error": "Its classing of a given order agreed with a second analysis for all 137 antiferromagnets in our tests, so it is as sure as the calculated order and structure."}, "notes": ["The remaining notes are on the crystal's structure and ground state.", "r²SCAN puts the magnetic metals Cr, Fe and Co too low in energy beside many of their compounds, so one that has been made can seem unstable, most of all where that element is among its competing phases.", "r²SCAN can give a metal moments that are too large, or that the real one lacks, and can choose the wrong order."], "values": {"is_altermagnet": false, "largest_spin_moment_within_a_sphere_μB": 1.37}, "structure": {"cell": {"a": 6.141}, "sites": [["Nb", "8c", 0.25, 0.25, 0.25], ["Cr", "4a", 0, 0, 0], ["Fe", "4b", 0.5, 0.5, 0.5]], "relaxed_in": "r²SCAN", "starting_structure": "a calculated one from the Alexandria database"}, "ground_state": {"method": "r²SCAN", "program": "dft", "energy_above_hull_meV_per_atom": 132, "magnetic_order": "antiferromagnetic"}, "notes_on_the_results": {"notes": ["In the calculated order, spins are opposed in 2/3 of the Fe–Fe pairs at 4.34 Å and in none at 6.14 Å. The real crystal's pattern can be another.", "It isn't an altermagnet, since a translation takes one spin's atoms to the other's, which makes the two spins' bands the same at every k-point. None of the orders that were searched is one."]}}